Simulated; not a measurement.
{"formula": "MgH2P2O6·4H2O", "space_group": "P-1", "property": "electric field gradients and quadrupole couplings", "method": {"name": "r²SCAN+rVV10", "program": "dft", "known_error": "In our tests on 74 crystals, 83 quadrupole couplings of various elements lay typically 10% from the measured ones, and within 25% four times in five, though small ones can be far off."}, "notes": ["The gradients are for atoms at rest. Vzz is the tensor's principal value of largest size. A coupling is the size of eQVzz/h, for the isotope's tabulated quadrupole moment Q (Stone, IAEA, INDC(NDS)-0833, 2021). A site's number counts its element's sites in the structure's order.", "Our tests had no ²H. Where water or a CH₃, NH₃ or NH₄ group turns, a measured coupling is an average, and can be far smaller.", "The remaining notes are on the crystal's structure and ground state.", "The gap in r²SCAN+rVV10 is typically 20 to 30% too narrow, by our tests."], "caution": "Some of these results are doubtful; see the notes after them.", "structure": {"cell": {"a": 5.077, "b": 6.478, "c": 7.066, "alpha": 112.04, "beta": 98.59, "gamma": 98.15}, "sites": [["Mg", "1a", 0, 0, 0], ["H", "2i", 0.2303, 0.3314, 0.8964], ["H", "2i", 0.2431, 0.4455, 0.1408], ["H", "2i", 0.3136, 0.8692, 0.261], ["H", "2i", 0.372, 0.2892, 0.5696], ["H", "2i", 0.5178, 0.0316, 0.2027], ["P", "2i", 0.0612, 0.6728, 0.5095], ["O", "2i", 0.1381, 0.8358, 0.7358], ["O", "2i", 0.1983, 0.2881, 0.6182], ["O", "2i", 0.2272, 0.3018, 0.021], ["O", "2i", 0.2799, 0.6751, 0.3857], ["O", "2i", 0.3249, 0.9709, 0.1886]], "relaxed_in": "r²SCAN+rVV10", "starting_structure": "a measured one from the Crystallography Open Database"}, "values": {"sites": {"Mg": {"Vzz_1e21_V_per_m2": -0.56, "asymmetry": 0.6, "Vzz_axis": "towards a neighbouring O", "isotope": "25Mg", "quadrupole_coupling_size_MHz": 2.72, "highest_NQR_line_MHz": 0.767}, "H1": {"Vzz_1e21_V_per_m2": 3.83, "asymmetry": 0.11, "isotope": "2H", "quadrupole_coupling_size_MHz": 0.265, "highest_NQR_line_MHz": 0.206}, "H2": {"Vzz_1e21_V_per_m2": 3.48, "asymmetry": 0.13, "isotope": "2H", "quadrupole_coupling_size_MHz": 0.241, "highest_NQR_line_MHz": 0.189}, "H3": {"Vzz_1e21_V_per_m2": 3.59, "asymmetry": 0.14, "isotope": "2H", "quadrupole_coupling_size_MHz": 0.248, "highest_NQR_line_MHz": 0.195}, "H4": {"Vzz_1e21_V_per_m2": 3.05, "asymmetry": 0.1, "isotope": "2H", "quadrupole_coupling_size_MHz": 0.211, "highest_NQR_line_MHz": 0.163}, "H5": {"Vzz_1e21_V_per_m2": 3.47, "asymmetry": 0.13, "isotope": "2H", "quadrupole_coupling_size_MHz": 0.24, "highest_NQR_line_MHz": 0.187}, "P": {"Vzz_1e21_V_per_m2": 4.28, "asymmetry": 0.18}, "O1": {"Vzz_1e21_V_per_m2": 7.75, "asymmetry": 0.21, "isotope": "17O", "quadrupole_coupling_size_MHz": 4.8, "highest_NQR_line_MHz": 1.43}, "O2": {"Vzz_1e21_V_per_m2": 11.7, "asymmetry": 0.8, "isotope": "17O", "quadrupole_coupling_size_MHz": 7.24, "highest_NQR_line_MHz": 1.98}, "O3": {"Vzz_1e21_V_per_m2": -14.2, "asymmetry": 0.77, "isotope": "17O", "quadrupole_coupling_size_MHz": 8.78, "highest_NQR_line_MHz": 2.41}, "O4": {"Vzz_1e21_V_per_m2": 7.86, "asymmetry": 0.11, "isotope": "17O", "quadrupole_coupling_size_MHz": 4.86, "highest_NQR_line_MHz": 1.46}, "O5": {"Vzz_1e21_V_per_m2": -14.2, "asymmetry": 0.75, "isotope": "17O", "quadrupole_coupling_size_MHz": 8.82, "highest_NQR_line_MHz": 2.43}}}, "ground_state": {"method": "r²SCAN+rVV10", "program": "dft", "energy_above_hull_meV_per_atom": 37, "magnetic_order": "none"}, "notes_on_the_results": {"notes": ["Where the asymmetry is near 1, Vzz's sign and axis say little."]}, "run_times": {"this_property": ["r²SCAN+rVV10 single point with electric field gradients (23 atoms, 200 k-points): 9 s on 16 vCPUs (AMD EPYC)."]}}